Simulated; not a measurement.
{"formula": "Sr6TeSe3S2", "space_group": "C2/m", "property": "orbital make-up of the electronic states", "method": {"name": "r²SCAN+rVV10, with Löwdin's projections of the states", "program": "our DFT code", "known_error": "In our tests on 61 crystals, our DFT code and VASP agreed within 0.05 eV on a centre and 1 point on a share nine times in ten, but another choice of orbitals often changes a share by 10 to 60% of itself, and typically moves a centre by 0.1 eV, or by 0.3 for an early metal's d and 0.7 for a metal's p."}, "notes": ["Our DFT code projects the states on free atoms' orbitals, made orthogonal by Löwdin's method, and our own script averages over energy, so counts and shares are approximate.", "A shell's centre is the mean energy of the middle 80% of its filled states, over all its element's atoms, and its marks are the means around their 10% and 90% points. Its count includes its share of the bonds, so a formally empty shell has one too.", "Energies are from the valence-band top, and states are counted down to −17 eV. A shell may have gaps between its marks, so its centre is a mean and needn't be a level. Weight in a distant band can pull a mark far out, and the centre too.", "The shares of the highest filled and the lowest empty state are means over any states that are degenerate with them. Those within 0.3 eV can differ, since a flatter band nearby can outweigh that state.", "The rest of the states lies in shells that aren't named, such as most elements' outer s, or in no orbital, as between the atoms. Most metals' empty p shells aren't projected on, so their neighbours' counts and shares take in part of that weight.", "The empty d shell of Sr is projected on for the shares, and not for the counts.", "The d shell of Sr is wide enough to take in part of the neighbours' states, so its weight in the filled states can be too high.", "These states are calculated without spin–orbit coupling, which would split Se 4p and Te 5p.", "The remaining notes are on the crystal's structure and ground state.", "The gap in r²SCAN+rVV10 is typically 20 to 30% too narrow, by our tests.", "With spin–orbit coupling a gap in r²SCAN+rVV10 is usually too narrow, so it needn't be nearer the real one than the gap without."], "values": {"filled_shells": {"Te 5s": {"electrons_per_atom": 1.8, "centre_eV": -9.59, "lower_mark_eV": -9.7, "upper_mark_eV": -9.5}, "Te 5p": {"electrons_per_atom": 5.5, "centre_eV": -1.13, "lower_mark_eV": -2.3, "upper_mark_eV": -0.4}, "Se 4p": {"electrons_per_atom": 5.5, "centre_eV": -1.41, "lower_mark_eV": -2.3, "upper_mark_eV": -0.8}, "S 3p": {"electrons_per_atom": 5.5, "centre_eV": -1.6, "lower_mark_eV": -2.4, "upper_mark_eV": -1.0}}, "shares_within_0.3_eV_of_the_valence_band_top_percent": {"Te 5p": 53, "Se 4p": 29, "Sr 4d": 9, "S 3p": 7, "the rest": 2}, "shares_within_0.3_eV_of_the_conduction_band_bottom_percent": {"Sr 4d": 95, "Se 4p": 1, "S 3p": 1, "the rest": 3}, "shares_of_the_highest_filled_state_percent": {"Te 5p": 58, "Se 4p": 30, "S 3p": 7, "Sr 4d": 4, "the rest": 1}, "shares_of_the_lowest_empty_state_percent": {"Sr 4d": 98, "the rest": 2}}, "structure": {"cell": {"a": 19.232, "b": 4.412, "c": 8.846, "beta": 103.22}, "sites": [["Sr", "4i", 0.1696, 0, 0.5786], ["Sr", "4i", 0.1718, 0, 0.0929], ["Sr", "4i", 0.4969, 0, 0.736], ["Te", "2a", 0, 0, 0], ["Se", "2c", 0, 0, 0.5], ["Se", "4i", 0.3346, 0, 0.1693], ["S", "4i", 0.3317, 0, 0.663]], "relaxed_in": "r²SCAN+rVV10", "starting_structure": "a calculated one from the Alexandria database"}, "ground_state": {"method": "r²SCAN+rVV10", "program": "our DFT code", "energy_above_hull_meV_per_atom": 30, "magnetic_order": "none"}, "run_times": {"this_property": ["Our DFT code, r²SCAN+rVV10 single point with density of states, 2 runs (12 atoms, 108 k-points, 1,183-point k-mesh for the density of states): 55 to 64 s each on 16 vCPUs (AMD EPYC).", "Of these, the runs added for the analysis of the shells (methods run: r²SCAN+rVV10) used 17 vCPU-minutes.", "Of these, the runs added for the analysis of the band edges (methods run: r²SCAN+rVV10) used 15 vCPU-minutes.", "A calculation may also rest on runs that weren't added for it."]}}